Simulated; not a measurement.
{"material": "amorphous Zr₀.₆Ti₀.₄O₂ on GaN", "family": "amorphous insulators on GaN and silicon carbide", "design": {"channel": "GaN", "host": "Zr", "guest": "Ti", "share": 0.4, "nitrogen": 0}, "what": "one periodic stack of amorphous Zr₀.₆Ti₀.₄O₂ and GaN(0001), with two interfaces", "formula": "Ga120Ti14Zr21H18N120O79", "method": "Quenched from the melt with the learned potential PET-MAD, and partly relaxed in r²SCAN with the channel's inner planes held. The barriers use this stack's line-up, HSE06 edges for the channel, and dielectric-dependent PBE0 edges for the vibrating glass. The channel is two mirrored halves, whose backs are capped with hydrogen and face each other across a gap.", "check_against_measurements": {"summary": "Barriers for holes were compared with 18 photoemission values from three groups, mostly of simple oxides on GaN. A change of insulator within one group's values was 0.63 eV off, against 1.03 eV for predicting no change, but among the metal oxides alone it was hardly better than predicting no change. Barriers for electrons failed the same check (1.6 eV off, no better than no change), and oxynitrides, the interface's own dipole and the other properties are unchecked.", "properties": {"barrier for holes": {"bar": "missed, with an error in a change of 0.63 eV, where 0.5 was allowed and predicting no change gives 1.03", "least_change_taken_as_resolved": "0.65 eV"}}, "failed": {"barrier for electrons": "an error in a change of 1.63 eV, against a bar of 0.50 and 1.60 for predicting no change"}}, "known_limit": "Against 12 measured cases on GaN and SiC, ten of this method's conduction edges were within about 0.8 eV, as often high as low. MgO's was about 3 eV too low, and that of an oxide of Al and Ti 1.5 eV too high. So a change in the barrier for electrons between insulators was no better than predicting none.", "caveats": ["By our own rule, a cell is partly crystallised if its cations' strongest Bragg peak is over half a perfect crystal's. Glassy ones have 0.15 to 0.4 of it, and some lie between.", "The hybrid's gaps of these glasses can miss those of real films by about 2 eV either way. Silica's is 9.9 eV against a measured 8.9 (Afanas'ev and Stesmans, 2000), and MgO's barriers on GaN are 2.3 eV for holes and 0.1 for electrons, against a measured 1.2 and 2.8 (Supardan and colleagues, 2019)."], "against_photoemission": "This very pair wasn't compared. In the check's ZrO₂ on GaN, the insulator's conduction edge over the channel's valence edge is 0.32 eV below one group's measured value, and the barrier for holes is 0.75 eV above one group's measured value. This design may miss by another amount.", "quench_ps": 13.8, "partly_crystallised": false, "strongest_bragg_peak_of_the_cations": 0.249, "barriers_ev": {"electrons": 0.902, "holes": 0.935}, "r2scan_gap_at_one_k_point_ev": 2.265, "largest_force_left_ev_angstrom": 0.117, "structure_from_learned_potential": {"lattice_angstrom": [[9.567, 5.524, 0.0], [-9.567, 5.524, 0.0], [0.0, 0.0, 43.813]], "sites_fractional": [["Ga", 0.9979, 0.4992, 0.6381], ["Ga", 0.1643, 0.8381, 0.6389], ["Ga", 0.9984, 0.0, 0.6394], ["Ga", 0.1675, 0.3383, 0.6403], ["Ga", 0.3329, 0.6684, 0.641], ["Ga", 0.3309, 0.171, 0.6412], ["Ga", 0.499, 0.5048, 0.6419], ["Ga", 0.6694, 0.8393, 0.6427], ["Ga", 0.5022, 0.0053, 0.6393], ["Ga", 0.6646, 0.3304, 0.6382], ["Ga", 0.8342, 0.6684, 0.6401], ["Ga", 0.8364, 0.1677, 0.6375], ["N", 0.1662, 0.6694, 0.6263], ["N", 0.334, 0.0054, 0.6257], ["N", 0.1638, 0.1692, 0.626], ["N", 0.3333, 0.5037, 0.6256], ["N", 0.5007, 0.8355, 0.6268], ["N", 0.4993, 0.3374, 0.6265], ["N", 0.6676, 0.6709, 0.6273], ["N", 0.833, 0.9994, 0.6246], ["N", 0.6687, 0.1666, 0.6245], ["N", 0.8304, 0.5004, 0.625], ["N", 0.9979, 0.8341, 0.6247], ["N", 0.0017, 0.3356, 0.624], ["Ga", 0.1672, 0.6671, 0.5812], ["Ga", 0.3335, 0.0012, 0.5811], ["Ga", 0.1661, 0.1671, 0.5814], ["Ga", 0.3334, 0.5005, 0.5813], ["Ga", 0.5006, 0.8334, 0.5817], ["Ga", 0.4994, 0.3342, 0.5815], ["Ga", 0.6667, 0.6675, 0.582], ["Ga", 0.833, 0.9991, 0.5807], ["Ga", 0.667, 0.1664, 0.5803], ["Ga", 0.833, 0.5003, 0.5807], ["Ga", 0.9995, 0.8333, 0.5806], ["Ga", 0.0008, 0.3335, 0.5803], ["N", 0.0, 0.5, 0.5665], ["N", 0.1667, 0.8333, 0.5665], ["N", 0.0, 0.0, 0.5665], ["N", 0.1667, 0.3333, 0.5665], ["N", 0.3333, 0.6667, 0.5665], ["N", 0.3333, 0.1667, 0.5665], ["N", 0.5, 0.5, 0.5665], ["N", 0.6667, 0.8333, 0.5665], ["N", 0.5, 0.0, 0.5665], ["N", 0.6667, 0.3333, 0.5665], ["N", 0.8333, 0.6667, 0.5665], ["N", 0.8333, 0.1667, 0.5665], ["Ga", 0.0, 0.5, 0.5218], ["Ga", 0.1667, 0.8333, 0.5218], ["Ga", 0.0, 0.0, 0.5218], ["Ga", 0.1667, 0.3333, 0.5218], ["Ga", 0.3333, 0.6667, 0.5218], ["Ga", 0.3333, 0.1667, 0.5218], ["Ga", 0.5, 0.5, 0.5218], ["Ga", 0.6667, 0.8333, 0.5218], ["Ga", 0.5, 0.0, 0.5218], ["Ga", 0.6667, 0.3333, 0.5218], ["Ga", 0.8333, 0.6667, 0.5218], ["Ga", 0.8333, 0.1667, 0.5218], ["N", 0.1667, 0.6667, 0.5072], ["N", 0.3333, 1.0, 0.5072], ["N", 0.1667, 0.1667, 0.5072], ["N", 0.3333, 0.5, 0.5072], ["N", 0.5, 0.8333, 0.5072], ["N", 0.5, 0.3333, 0.5072], ["N", 0.6667, 0.6667, 0.5072], ["N", 0.8333, 1.0, 0.5072], ["N", 0.6667, 0.1667, 0.5072], ["N", 0.8333, 0.5, 0.5072], ["N", 0.0, 0.8333, 0.5072], ["N", 1.0, 0.3333, 0.5072], ["Ga", 0.1667, 0.6667, 0.4626], ["Ga", 0.3333, 1.0, 0.4626], ["Ga", 0.1667, 0.1667, 0.4626], ["Ga", 0.3333, 0.5, 0.4626], ["Ga", 0.5, 0.8333, 0.4626], ["Ga", 0.5, 0.3333, 0.4626], ["Ga", 0.6667, 0.6667, 0.4626], ["Ga", 0.8333, 1.0, 0.4626], ["Ga", 0.6667, 0.1667, 0.4626], ["Ga", 0.8333, 0.5, 0.4626], ["Ga", 0.0, 0.8333, 0.4626], ["Ga", 1.0, 0.3333, 0.4626], ["N", 0.0, 0.5, 0.4479], ["N", 0.1667, 0.8333, 0.4479], ["N", 0.0, 0.0, 0.4479], ["N", 0.1667, 0.3333, 0.4479], ["N", 0.3333, 0.6667, 0.4479], ["N", 0.3333, 0.1667, 0.4479], ["N", 0.5, 0.5, 0.4479], ["N", 0.6667, 0.8333, 0.4479], ["N", 0.5, 0.0, 0.4479], ["N", 0.6667, 0.3333, 0.4479], ["N", 0.8333, 0.6667, 0.4479], ["N", 0.8333, 0.1667, 0.4479], ["Ga", 0.0, 0.5, 0.4033], ["Ga", 0.1667, 0.8333, 0.4033], ["Ga", 0.0, 0.0, 0.4033], ["Ga", 0.1667, 0.3333, 0.4033], ["Ga", 0.3333, 0.6667, 0.4033], ["Ga", 0.3333, 0.1667, 0.4033], ["Ga", 0.5, 0.5, 0.4033], ["Ga", 0.6667, 0.8333, 0.4033], ["Ga", 0.5, 0.0, 0.4033], ["Ga", 0.6667, 0.3333, 0.4033], ["Ga", 0.8333, 0.6667, 0.4033], ["Ga", 0.8333, 0.1667, 0.4033], ["N", 0.1667, 0.6667, 0.3887], ["N", 0.3333, 1.0, 0.3887], ["N", 0.1667, 0.1667, 0.3887], ["N", 0.3333, 0.5, 0.3887], ["N", 0.5, 0.8333, 0.3887], ["N", 0.5, 0.3333, 0.3887], ["N", 0.6667, 0.6667, 0.3887], ["N", 0.8333, 1.0, 0.3887], ["N", 0.6667, 0.1667, 0.3887], ["N", 0.8333, 0.5, 0.3887], ["N", 0.0, 0.8333, 0.3887], ["N", 1.0, 0.3333, 0.3887], ["H", 0.3333, 1.0, 0.3654], ["H", 0.1667, 0.1667, 0.3654], ["H", 0.3333, 0.5, 0.3654], ["H", 0.5, 0.8333, 0.3654], ["H", 0.6667, 0.6667, 0.3654], ["H", 0.6667, 0.1667, 0.3654], ["H", 0.8333, 0.5, 0.3654], ["H", 0.0, 0.8333, 0.3654], ["H", 1.0, 0.3333, 0.3654], ["Ga", 0.0009, 0.4946, 0.0016], ["Ga", 0.1664, 0.8346, 0.0016], ["Ga", 0.9951, 0.9918, 0.9979], ["Ga", 0.1701, 0.3279, 0.0031], ["Ga", 0.3333, 0.6671, 0.9983], ["Ga", 0.3323, 0.1621, 0.0002], ["Ga", 0.4986, 0.5012, 0.9973], ["Ga", 0.6657, 0.8299, 0.0014], ["Ga", 0.4982, 0.9958, 0.9992], ["Ga", 0.6647, 0.3321, 0.0021], ["Ga", 0.838, 0.662, 0.9999], ["Ga", 0.8378, 0.163, 0.9996], ["N", 0.1668, 0.6653, 0.014], ["N", 0.3353, 0.9987, 0.0155], ["N", 0.1629, 0.1556, 0.0147], ["N", 0.3367, 0.5033, 0.014], ["N", 0.4983, 0.8304, 0.0148], ["N", 0.4972, 0.3352, 0.0145], ["N", 0.6681, 0.6612, 0.0131], ["N", 0.8332, 0.9962, 0.0151], ["N", 0.6676, 0.1632, 0.0129], ["N", 0.8345, 0.4957, 0.0158], ["N", 0.9988, 0.8303, 0.0152], ["N", 0.0012, 0.3287, 0.0158], ["Ga", 0.1672, 0.6666, 0.059], ["Ga", 0.334, 0.0002, 0.0595], ["Ga", 0.1657, 0.1638, 0.0591], ["Ga", 0.335, 0.5016, 0.0589], ["Ga", 0.4994, 0.8329, 0.0591], ["Ga", 0.4992, 0.3342, 0.059], ["Ga", 0.6667, 0.6652, 0.0585], ["Ga", 0.8341, 0.9998, 0.0592], ["Ga", 0.6669, 0.1656, 0.0586], ["Ga", 0.8338, 0.5, 0.0597], ["Ga", 0.9997, 0.8335, 0.0593], ["Ga", 0.9997, 0.3324, 0.0598], ["N", 0.0, 0.5, 0.0739], ["N", 0.1667, 0.8333, 0.0739], ["N", 0.0, 0.0, 0.0739], ["N", 0.1667, 0.3333, 0.0739], ["N", 0.3333, 0.6667, 0.0739], ["N", 0.3333, 0.1667, 0.0739], ["N", 0.5, 0.5, 0.0739], ["N", 0.6667, 0.8333, 0.0739], ["N", 0.5, 0.0, 0.0739], ["N", 0.6667, 0.3333, 0.0739], ["N", 0.8333, 0.6667, 0.0739], ["N", 0.8333, 0.1667, 0.0739], ["Ga", 0.0, 0.5, 0.1186], ["Ga", 0.1667, 0.8333, 0.1186], ["Ga", 0.0, 0.0, 0.1186], ["Ga", 0.1667, 0.3333, 0.1186], ["Ga", 0.3333, 0.6667, 0.1186], ["Ga", 0.3333, 0.1667, 0.1186], ["Ga", 0.5, 0.5, 0.1186], ["Ga", 0.6667, 0.8333, 0.1186], ["Ga", 0.5, 0.0, 0.1186], ["Ga", 0.6667, 0.3333, 0.1186], ["Ga", 0.8333, 0.6667, 0.1186], ["Ga", 0.8333, 0.1667, 0.1186], ["N", 0.1667, 0.6667, 0.1332], ["N", 0.3333, 1.0, 0.1332], ["N", 0.1667, 0.1667, 0.1332], ["N", 0.3333, 0.5, 0.1332], ["N", 0.5, 0.8333, 0.1332], ["N", 0.5, 0.3333, 0.1332], ["N", 0.6667, 0.6667, 0.1332], ["N", 0.8333, 1.0, 0.1332], ["N", 0.6667, 0.1667, 0.1332], ["N", 0.8333, 0.5, 0.1332], ["N", 0.0, 0.8333, 0.1332], ["N", 1.0, 0.3333, 0.1332], ["Ga", 0.1667, 0.6667, 0.1778], ["Ga", 0.3333, 1.0, 0.1778], ["Ga", 0.1667, 0.1667, 0.1778], ["Ga", 0.3333, 0.5, 0.1778], ["Ga", 0.5, 0.8333, 0.1778], ["Ga", 0.5, 0.3333, 0.1778], ["Ga", 0.6667, 0.6667, 0.1778], ["Ga", 0.8333, 1.0, 0.1778], ["Ga", 0.6667, 0.1667, 0.1778], ["Ga", 0.8333, 0.5, 0.1778], ["Ga", 0.0, 0.8333, 0.1778], ["Ga", 1.0, 0.3333, 0.1778], ["N", 0.0, 0.5, 0.1924], ["N", 0.1667, 0.8333, 0.1924], ["N", 0.0, 0.0, 0.1924], ["N", 0.1667, 0.3333, 0.1924], ["N", 0.3333, 0.6667, 0.1924], ["N", 0.3333, 0.1667, 0.1924], ["N", 0.5, 0.5, 0.1924], ["N", 0.6667, 0.8333, 0.1924], ["N", 0.5, 0.0, 0.1924], ["N", 0.6667, 0.3333, 0.1924], ["N", 0.8333, 0.6667, 0.1924], ["N", 0.8333, 0.1667, 0.1924], ["Ga", 0.0, 0.5, 0.2371], ["Ga", 0.1667, 0.8333, 0.2371], ["Ga", 0.0, 0.0, 0.2371], ["Ga", 0.1667, 0.3333, 0.2371], ["Ga", 0.3333, 0.6667, 0.2371], ["Ga", 0.3333, 0.1667, 0.2371], ["Ga", 0.5, 0.5, 0.2371], ["Ga", 0.6667, 0.8333, 0.2371], ["Ga", 0.5, 0.0, 0.2371], ["Ga", 0.6667, 0.3333, 0.2371], ["Ga", 0.8333, 0.6667, 0.2371], ["Ga", 0.8333, 0.1667, 0.2371], ["N", 0.1667, 0.6667, 0.2517], ["N", 0.3333, 1.0, 0.2517], ["N", 0.1667, 0.1667, 0.2517], ["N", 0.3333, 0.5, 0.2517], ["N", 0.5, 0.8333, 0.2517], ["N", 0.5, 0.3333, 0.2517], ["N", 0.6667, 0.6667, 0.2517], ["N", 0.8333, 1.0, 0.2517], ["N", 0.6667, 0.1667, 0.2517], ["N", 0.8333, 0.5, 0.2517], ["N", 0.0, 0.8333, 0.2517], ["N", 1.0, 0.3333, 0.2517], ["H", 0.3333, 1.0, 0.275], ["H", 0.1667, 0.1667, 0.275], ["H", 0.3333, 0.5, 0.275], ["H", 0.5, 0.8333, 0.275], ["H", 0.6667, 0.6667, 0.275], ["H", 0.6667, 0.1667, 0.275], ["H", 0.8333, 0.5, 0.275], ["H", 0.0, 0.8333, 0.275], ["H", 1.0, 0.3333, 0.275], ["O", 0.9885, 0.4596, 0.9599], ["O", 0.3893, 0.9882, 0.9002], ["Zr", 0.3525, 0.225, 0.8137], ["Ti", 0.0003, 0.3184, 0.7012], ["O", 0.0567, 0.3712, 0.7892], ["O", 0.8887, 0.0591, 0.785], ["Zr", 0.0053, 0.8166, 0.714], ["O", 0.9948, 0.8018, 0.7883], ["Zr", 0.7885, 0.9625, 0.932], ["Ti", 0.3839, 0.5622, 0.711], ["Ti", 0.2107, 0.7422, 0.8753], ["O", 0.8118, 0.3393, 0.852], ["Zr", 0.6517, 0.4052, 0.7792], ["O", 0.8269, 0.3929, 0.7877], ["O", 0.6784, 0.7835, 0.8189], ["O", 0.7179, 0.0845, 0.9032], ["O", 0.3626, 0.1723, 0.9592], ["O", 0.8385, 0.0615, 0.8546], ["O", 0.1238, 0.7294, 0.9105], ["O", 0.6456, 0.3651, 0.904], ["O", 0.1896, 0.8598, 0.8479], ["Zr", 0.2381, 0.3556, 0.872], ["O", 0.398, 0.6164, 0.7979], ["O", 0.702, 0.1494, 0.7362], ["Ti", 0.5828, 0.1707, 0.7127], ["Ti", 0.8545, 0.9934, 0.7055], ["Ti", 0.3079, 0.081, 0.8795], ["O", 0.864, 0.6134, 0.9009], ["O", 0.5123, 0.2018, 0.7902], ["O", 0.229, 0.5673, 0.7453], ["O", 0.6472, 0.3671, 0.7341], ["O", 0.1623, 0.7711, 0.7344], ["O", 0.0219, 0.1872, 0.899], ["Zr", 0.9891, 0.4627, 0.8237], ["Zr", 0.4839, 0.3276, 0.9345], ["Ti", 0.4519, 0.7705, 0.7697], ["O", 0.9132, 0.6254, 0.738], ["O", 0.5002, 0.6732, 0.7395], ["O", 0.903, 0.6003, 0.8339], ["Zr", 0.2638, 0.4268, 0.7774], ["O", 0.3473, 0.8592, 0.7954], ["Ti", 0.7596, 0.9714, 0.8168], ["O", 0.6026, 0.8184, 0.9042], ["O", 0.5606, 0.3943, 0.8354], ["O", 0.551, 0.9486, 0.8496], ["O", 0.7095, 0.6031, 0.7929], ["O", 0.8771, 0.8868, 0.7357], ["O", 0.8568, 0.6577, 0.6823], ["Zr", 0.0478, 0.3288, 0.9362], ["O", 0.3643, 0.7585, 0.8985], ["O", 0.8707, 0.1671, 0.679], ["O", 0.4162, 0.1123, 0.8442], ["Zr", 0.4337, 0.6267, 0.9186], ["O", 0.3123, 0.389, 0.733], ["O", 0.0984, 0.6355, 0.7922], ["O", 0.9395, 0.9272, 0.8275], ["O", 0.1647, 0.3749, 0.6822], ["O", 0.9673, 0.4621, 0.6794], ["Zr", 0.9905, 0.8079, 0.9267], ["O", 0.9564, 0.9437, 0.9565], ["Zr", 0.8601, 0.2274, 0.7688], ["O", 0.8753, 0.6492, 0.9588], ["O", 0.3554, 0.2578, 0.8962], ["O", 0.3353, 0.6869, 0.6841], ["O", 0.4385, 0.5409, 0.8753], ["Zr", 0.8329, 0.4676, 0.9329], ["Ti", 0.0765, 0.5943, 0.7522], ["O", 0.4892, 0.5058, 0.9512], ["O", 0.6669, 0.3082, 0.6802], ["O", 0.1946, 0.1507, 0.8519], ["O", 0.6545, 0.8261, 0.96], ["Zr", 0.7334, 0.4772, 0.8651], ["Zr", 0.9938, 0.0176, 0.8698], ["O", 0.9803, 0.9719, 0.6818], ["O", 0.8711, 0.1518, 0.9577], ["O", 0.8696, 0.8752, 0.9018], ["O", 0.1347, 0.0093, 0.7354], ["Ti", 0.3119, 0.8381, 0.9379], ["O", 0.9683, 0.1803, 0.7308], ["O", 0.3303, 0.6829, 0.9549], ["O", 0.0433, 0.3331, 0.8523], ["O", 0.4841, 0.535, 0.6826], ["O", 0.4637, 0.9637, 0.9576], ["O", 0.9105, 0.3619, 0.9068], ["O", 0.1296, 0.9724, 0.8964], ["O", 0.1487, 0.5956, 0.8521], ["Zr", 0.8206, 0.4795, 0.7058], ["O", 0.4151, 0.1095, 0.7298], ["O", 0.2228, 0.0163, 0.7974], ["O", 0.1619, 0.854, 0.6809], ["O", 0.1719, 0.8511, 0.9591], ["O", 0.1849, 0.3244, 0.9623], ["Ti", 0.5478, 0.9447, 0.8898], ["O", 0.4476, 0.8786, 0.7386], ["Zr", 0.332, 0.8523, 0.7046], ["Zr", 0.5277, 0.5662, 0.8265], ["Ti", 0.1727, 0.8346, 0.8063], ["O", 0.5952, 0.9116, 0.7882], ["O", 0.3074, 0.391, 0.8277], ["Ti", 0.8758, 0.2379, 0.8743], ["O", 0.4557, 0.4077, 0.7848], ["O", 0.7336, 0.1401, 0.8072], ["O", 0.4972, 0.0207, 0.6816], ["O", 0.7001, 0.8826, 0.6839], ["O", 0.1981, 0.2096, 0.7786], ["O", 0.6623, 0.3583, 0.9605], ["O", 0.2278, 0.4625, 0.9095], ["Ti", 0.84, 0.7231, 0.8198], ["Zr", 0.035, 0.0002, 0.7768], ["O", 0.715, 0.644, 0.8541], ["Zr", 0.5188, 0.0399, 0.8115], ["Zr", 0.2945, 0.1961, 0.7249], ["O", 0.3132, 0.1958, 0.6817], ["O", 0.9451, 0.4076, 0.7336]]}, "structure_after_r2scan": {"lattice_angstrom": [[9.567, 5.524, 0.0], [-9.567, 5.524, 0.0], [0.0, 0.0, 43.813]], "sites_fractional": [["Ga", 0.9973, 0.4977, 0.6381], ["Ga", 0.1642, 0.8376, 0.6392], ["Ga", 0.998, 0.999, 0.6396], ["Ga", 0.1673, 0.337, 0.6402], ["Ga", 0.3326, 0.6671, 0.6407], ["Ga", 0.3304, 0.1703, 0.6415], ["Ga", 0.4994, 0.504, 0.6419], ["Ga", 0.6691, 0.8386, 0.6427], ["Ga", 0.5008, 0.0049, 0.64], ["Ga", 0.6643, 0.3298, 0.6387], ["Ga", 0.8344, 0.6676, 0.6404], ["Ga", 0.8363, 0.1667, 0.6377], ["N", 0.166, 0.6686, 0.6263], ["N", 0.3334, 0.0049, 0.6258], ["N", 0.1635, 0.1681, 0.6261], ["N", 0.3336, 0.5028, 0.6257], ["N", 0.5002, 0.8356, 0.627], ["N", 0.4992, 0.3366, 0.6266], ["N", 0.6679, 0.6705, 0.6273], ["N", 0.833, 0.9988, 0.6246], ["N", 0.668, 0.1657, 0.6249], ["N", 0.8301, 0.4995, 0.6251], ["N", 0.998, 0.8334, 0.6249], ["N", 0.0016, 0.3344, 0.6239], ["Ga", 0.1671, 0.6671, 0.5813], ["Ga", 0.3335, 0.0012, 0.5813], ["Ga", 0.1661, 0.1669, 0.5814], ["Ga", 0.3334, 0.5004, 0.5813], ["Ga", 0.5007, 0.8337, 0.5819], ["Ga", 0.4994, 0.3341, 0.5817], ["Ga", 0.6669, 0.6675, 0.5821], ["Ga", 0.8331, 0.9991, 0.5808], ["Ga", 0.6668, 0.1663, 0.5806], ["Ga", 0.8328, 0.5002, 0.5808], ["Ga", 0.9994, 0.8332, 0.5808], ["Ga", 0.0007, 0.3334, 0.5803], ["N", 0.0, 0.5, 0.5665], ["N", 0.1667, 0.8333, 0.5665], ["N", 0.0, 0.0, 0.5665], ["N", 0.1667, 0.3333, 0.5665], ["N", 0.3333, 0.6667, 0.5665], ["N", 0.3333, 0.1667, 0.5665], ["N", 0.5, 0.5, 0.5665], ["N", 0.6667, 0.8333, 0.5665], ["N", 0.5, 0.0, 0.5665], ["N", 0.6667, 0.3333, 0.5665], ["N", 0.8333, 0.6667, 0.5665], ["N", 0.8333, 0.1667, 0.5665], ["Ga", 0.0, 0.5, 0.5218], ["Ga", 0.1667, 0.8333, 0.5218], ["Ga", 0.0, 0.0, 0.5218], ["Ga", 0.1667, 0.3333, 0.5218], ["Ga", 0.3333, 0.6667, 0.5218], ["Ga", 0.3333, 0.1667, 0.5218], ["Ga", 0.5, 0.5, 0.5218], ["Ga", 0.6667, 0.8333, 0.5218], ["Ga", 0.5, 0.0, 0.5218], ["Ga", 0.6667, 0.3333, 0.5218], ["Ga", 0.8333, 0.6667, 0.5218], ["Ga", 0.8333, 0.1667, 0.5218], ["N", 0.1667, 0.6667, 0.5072], ["N", 0.3333, 1.0, 0.5072], ["N", 0.1667, 0.1667, 0.5072], ["N", 0.3333, 0.5, 0.5072], ["N", 0.5, 0.8333, 0.5072], ["N", 0.5, 0.3333, 0.5072], ["N", 0.6667, 0.6667, 0.5072], ["N", 0.8333, 1.0, 0.5072], ["N", 0.6667, 0.1667, 0.5072], ["N", 0.8333, 0.5, 0.5072], ["N", 0.0, 0.8333, 0.5072], ["N", 1.0, 0.3333, 0.5072], ["Ga", 0.1667, 0.6667, 0.4626], ["Ga", 0.3333, 1.0, 0.4626], ["Ga", 0.1667, 0.1667, 0.4626], ["Ga", 0.3333, 0.5, 0.4626], ["Ga", 0.5, 0.8333, 0.4626], ["Ga", 0.5, 0.3333, 0.4626], ["Ga", 0.6667, 0.6667, 0.4626], ["Ga", 0.8333, 1.0, 0.4626], ["Ga", 0.6667, 0.1667, 0.4626], ["Ga", 0.8333, 0.5, 0.4626], ["Ga", 0.0, 0.8333, 0.4626], ["Ga", 1.0, 0.3333, 0.4626], ["N", 0.0, 0.5, 0.4479], ["N", 0.1667, 0.8333, 0.4479], ["N", 0.0, 0.0, 0.4479], ["N", 0.1667, 0.3333, 0.4479], ["N", 0.3333, 0.6667, 0.4479], ["N", 0.3333, 0.1667, 0.4479], ["N", 0.5, 0.5, 0.4479], ["N", 0.6667, 0.8333, 0.4479], ["N", 0.5, 0.0, 0.4479], ["N", 0.6667, 0.3333, 0.4479], ["N", 0.8333, 0.6667, 0.4479], ["N", 0.8333, 0.1667, 0.4479], ["Ga", 0.0, 0.5, 0.4033], ["Ga", 0.1667, 0.8333, 0.4033], ["Ga", 0.0, 0.0, 0.4033], ["Ga", 0.1667, 0.3333, 0.4033], ["Ga", 0.3333, 0.6667, 0.4033], ["Ga", 0.3333, 0.1667, 0.4033], ["Ga", 0.5, 0.5, 0.4033], ["Ga", 0.6667, 0.8333, 0.4033], ["Ga", 0.5, 0.0, 0.4033], ["Ga", 0.6667, 0.3333, 0.4033], ["Ga", 0.8333, 0.6667, 0.4033], ["Ga", 0.8333, 0.1667, 0.4033], ["N", 0.1667, 0.6667, 0.3887], ["N", 0.3333, 1.0, 0.3887], ["N", 0.1667, 0.1667, 0.3887], ["N", 0.3333, 0.5, 0.3887], ["N", 0.5, 0.8333, 0.3887], ["N", 0.5, 0.3333, 0.3887], ["N", 0.6667, 0.6667, 0.3887], ["N", 0.8333, 1.0, 0.3887], ["N", 0.6667, 0.1667, 0.3887], ["N", 0.8333, 0.5, 0.3887], ["N", 0.0, 0.8333, 0.3887], ["N", 1.0, 0.3333, 0.3887], ["H", 0.3333, 1.0, 0.3654], ["H", 0.1667, 0.1667, 0.3654], ["H", 0.3333, 0.5, 0.3654], ["H", 0.5, 0.8333, 0.3654], ["H", 0.6667, 0.6667, 0.3654], ["H", 0.6667, 0.1667, 0.3654], ["H", 0.8333, 0.5, 0.3654], ["H", 0.0, 0.8333, 0.3654], ["H", 1.0, 0.3333, 0.3654], ["Ga", 0.0008, 0.4956, 0.0016], ["Ga", 0.1668, 0.8358, 0.0015], ["Ga", 0.9953, 0.9927, 0.998], ["Ga", 0.17, 0.3293, 0.0031], ["Ga", 0.3336, 0.6682, 0.9983], ["Ga", 0.3329, 0.1636, 0.0004], ["Ga", 0.4989, 0.5028, 0.9974], ["Ga", 0.6666, 0.8315, 0.0016], ["Ga", 0.4983, 0.9965, 0.9994], ["Ga", 0.6647, 0.3334, 0.0021], ["Ga", 0.8386, 0.6634, 0.9999], ["Ga", 0.8383, 0.1641, 0.9996], ["N", 0.1672, 0.6665, 0.014], ["N", 0.3357, 0.9998, 0.0155], ["N", 0.1634, 0.1571, 0.0146], ["N", 0.337, 0.5045, 0.0141], ["N", 0.4987, 0.8312, 0.0149], ["N", 0.4976, 0.3366, 0.0146], ["N", 0.6688, 0.6625, 0.0132], ["N", 0.834, 0.9976, 0.0152], ["N", 0.6679, 0.1644, 0.0129], ["N", 0.8349, 0.4969, 0.0158], ["N", 0.9994, 0.8315, 0.0152], ["N", 0.0014, 0.3298, 0.016], ["Ga", 0.1673, 0.6668, 0.0589], ["Ga", 0.334, 0.0003, 0.0595], ["Ga", 0.1656, 0.164, 0.059], ["Ga", 0.335, 0.5018, 0.0589], ["Ga", 0.4993, 0.833, 0.0591], ["Ga", 0.4992, 0.3344, 0.0591], ["Ga", 0.6667, 0.6653, 0.0585], ["Ga", 0.8342, 0.0001, 0.0592], ["Ga", 0.6669, 0.1657, 0.0586], ["Ga", 0.8339, 0.5002, 0.0597], ["Ga", 0.9998, 0.8336, 0.0593], ["Ga", 0.9996, 0.3325, 0.0598], ["N", 0.0, 0.5, 0.0739], ["N", 0.1667, 0.8333, 0.0739], ["N", 0.0, 0.0, 0.0739], ["N", 0.1667, 0.3333, 0.0739], ["N", 0.3333, 0.6667, 0.0739], ["N", 0.3333, 0.1667, 0.0739], ["N", 0.5, 0.5, 0.0739], ["N", 0.6667, 0.8333, 0.0739], ["N", 0.5, 0.0, 0.0739], ["N", 0.6667, 0.3333, 0.0739], ["N", 0.8333, 0.6667, 0.0739], ["N", 0.8333, 0.1667, 0.0739], ["Ga", 0.0, 0.5, 0.1186], ["Ga", 0.1667, 0.8333, 0.1186], ["Ga", 0.0, 0.0, 0.1186], ["Ga", 0.1667, 0.3333, 0.1186], ["Ga", 0.3333, 0.6667, 0.1186], ["Ga", 0.3333, 0.1667, 0.1186], ["Ga", 0.5, 0.5, 0.1186], ["Ga", 0.6667, 0.8333, 0.1186], ["Ga", 0.5, 0.0, 0.1186], ["Ga", 0.6667, 0.3333, 0.1186], ["Ga", 0.8333, 0.6667, 0.1186], ["Ga", 0.8333, 0.1667, 0.1186], ["N", 0.1667, 0.6667, 0.1332], ["N", 0.3333, 1.0, 0.1332], ["N", 0.1667, 0.1667, 0.1332], ["N", 0.3333, 0.5, 0.1332], ["N", 0.5, 0.8333, 0.1332], ["N", 0.5, 0.3333, 0.1332], ["N", 0.6667, 0.6667, 0.1332], ["N", 0.8333, 1.0, 0.1332], ["N", 0.6667, 0.1667, 0.1332], ["N", 0.8333, 0.5, 0.1332], ["N", 0.0, 0.8333, 0.1332], ["N", 1.0, 0.3333, 0.1332], ["Ga", 0.1667, 0.6667, 0.1778], ["Ga", 0.3333, 1.0, 0.1778], ["Ga", 0.1667, 0.1667, 0.1778], ["Ga", 0.3333, 0.5, 0.1778], ["Ga", 0.5, 0.8333, 0.1778], ["Ga", 0.5, 0.3333, 0.1778], ["Ga", 0.6667, 0.6667, 0.1778], ["Ga", 0.8333, 1.0, 0.1778], ["Ga", 0.6667, 0.1667, 0.1778], ["Ga", 0.8333, 0.5, 0.1778], ["Ga", 0.0, 0.8333, 0.1778], ["Ga", 1.0, 0.3333, 0.1778], ["N", 0.0, 0.5, 0.1924], ["N", 0.1667, 0.8333, 0.1924], ["N", 0.0, 0.0, 0.1924], ["N", 0.1667, 0.3333, 0.1924], ["N", 0.3333, 0.6667, 0.1924], ["N", 0.3333, 0.1667, 0.1924], ["N", 0.5, 0.5, 0.1924], ["N", 0.6667, 0.8333, 0.1924], ["N", 0.5, 0.0, 0.1924], ["N", 0.6667, 0.3333, 0.1924], ["N", 0.8333, 0.6667, 0.1924], ["N", 0.8333, 0.1667, 0.1924], ["Ga", 0.0, 0.5, 0.2371], ["Ga", 0.1667, 0.8333, 0.2371], ["Ga", 0.0, 0.0, 0.2371], ["Ga", 0.1667, 0.3333, 0.2371], ["Ga", 0.3333, 0.6667, 0.2371], ["Ga", 0.3333, 0.1667, 0.2371], ["Ga", 0.5, 0.5, 0.2371], ["Ga", 0.6667, 0.8333, 0.2371], ["Ga", 0.5, 0.0, 0.2371], ["Ga", 0.6667, 0.3333, 0.2371], ["Ga", 0.8333, 0.6667, 0.2371], ["Ga", 0.8333, 0.1667, 0.2371], ["N", 0.1667, 0.6667, 0.2517], ["N", 0.3333, 1.0, 0.2517], ["N", 0.1667, 0.1667, 0.2517], ["N", 0.3333, 0.5, 0.2517], ["N", 0.5, 0.8333, 0.2517], ["N", 0.5, 0.3333, 0.2517], ["N", 0.6667, 0.6667, 0.2517], ["N", 0.8333, 1.0, 0.2517], ["N", 0.6667, 0.1667, 0.2517], ["N", 0.8333, 0.5, 0.2517], ["N", 0.0, 0.8333, 0.2517], ["N", 1.0, 0.3333, 0.2517], ["H", 0.3333, 1.0, 0.275], ["H", 0.1667, 0.1667, 0.275], ["H", 0.3333, 0.5, 0.275], ["H", 0.5, 0.8333, 0.275], ["H", 0.6667, 0.6667, 0.275], ["H", 0.6667, 0.1667, 0.275], ["H", 0.8333, 0.5, 0.275], ["H", 0.0, 0.8333, 0.275], ["H", 1.0, 0.3333, 0.275], ["O", 0.9867, 0.4598, 0.9601], ["O", 0.3918, 0.9948, 0.9009], ["Zr", 0.3548, 0.2297, 0.8139], ["Ti", 0.0006, 0.3161, 0.7011], ["O", 0.0593, 0.3754, 0.7892], ["O", 0.8924, 0.0632, 0.7853], ["Zr", 0.006, 0.8177, 0.7145], ["O", 0.9971, 0.8049, 0.7879], ["Zr", 0.79, 0.9656, 0.9319], ["Ti", 0.3903, 0.5661, 0.7107], ["Ti", 0.2086, 0.7417, 0.8751], ["O", 0.8103, 0.3406, 0.8521], ["Zr", 0.6543, 0.4089, 0.7789], ["O", 0.8299, 0.396, 0.7875], ["O", 0.6826, 0.7884, 0.819], ["O", 0.7184, 0.0886, 0.9032], ["O", 0.3621, 0.1769, 0.9594], ["O", 0.8387, 0.0634, 0.8544], ["O", 0.1239, 0.7324, 0.9106], ["O", 0.6458, 0.3696, 0.9041], ["O", 0.1904, 0.8605, 0.8479], ["Zr", 0.2397, 0.3611, 0.8715], ["O", 0.4064, 0.6238, 0.797], ["O", 0.7052, 0.1578, 0.7361], ["Ti", 0.5796, 0.171, 0.7131], ["Ti", 0.8533, 0.9913, 0.7053], ["Ti", 0.3085, 0.0859, 0.8796], ["O", 0.8643, 0.6154, 0.9012], ["O", 0.518, 0.2085, 0.7916], ["O", 0.2394, 0.5828, 0.7464], ["O", 0.6532, 0.3749, 0.7342], ["O", 0.1641, 0.7758, 0.7353], ["O", 0.0173, 0.1858, 0.8997], ["Zr", 0.9881, 0.4637, 0.8239], ["Zr", 0.4834, 0.331, 0.9346], ["Ti", 0.4538, 0.7763, 0.7686], ["O", 0.9163, 0.6256, 0.7381], ["O", 0.5071, 0.6845, 0.738], ["O", 0.9048, 0.6039, 0.8345], ["Zr", 0.2672, 0.4324, 0.778], ["O", 0.3484, 0.8624, 0.7957], ["Ti", 0.7608, 0.976, 0.8166], ["O", 0.601, 0.8235, 0.905], ["O", 0.5579, 0.3972, 0.8368], ["O", 0.5531, 0.9548, 0.8499], ["O", 0.7108, 0.6048, 0.7937], ["O", 0.8772, 0.8869, 0.7356], ["O", 0.8585, 0.6571, 0.6824], ["Zr", 0.047, 0.3307, 0.9359], ["O", 0.363, 0.7622, 0.8985], ["O", 0.8686, 0.1646, 0.6791], ["O", 0.4153, 0.1143, 0.8445], ["Zr", 0.4327, 0.6295, 0.9183], ["O", 0.3131, 0.3961, 0.7335], ["O", 0.0987, 0.6375, 0.7929], ["O", 0.9454, 0.9306, 0.8277], ["O", 0.1637, 0.3684, 0.6822], ["O", 0.9679, 0.4588, 0.6792], ["Zr", 0.9902, 0.8099, 0.9265], ["O", 0.9567, 0.9454, 0.9567], ["Zr", 0.8631, 0.2303, 0.7686], ["O", 0.8764, 0.6516, 0.9589], ["O", 0.3544, 0.2618, 0.8966], ["O", 0.3349, 0.6822, 0.6839], ["O", 0.439, 0.545, 0.8755], ["Zr", 0.8322, 0.4696, 0.9331], ["Ti", 0.0788, 0.597, 0.753], ["O", 0.4882, 0.5085, 0.9514], ["O", 0.6666, 0.3093, 0.6806], ["O", 0.1965, 0.1569, 0.8521], ["O", 0.6581, 0.8313, 0.9603], ["Zr", 0.7336, 0.4807, 0.8652], ["Zr", 0.995, 0.0214, 0.8699], ["O", 0.9805, 0.9707, 0.6819], ["O", 0.8708, 0.1535, 0.958], ["O", 0.8701, 0.8781, 0.9017], ["O", 0.1364, 0.0117, 0.7356], ["Ti", 0.3123, 0.8407, 0.9379], ["O", 0.9676, 0.1786, 0.7308], ["O", 0.3309, 0.6856, 0.955], ["O", 0.0418, 0.333, 0.8525], ["O", 0.488, 0.5338, 0.6828], ["O", 0.4636, 0.9652, 0.9578], ["O", 0.9097, 0.364, 0.9068], ["O", 0.13, 0.9747, 0.8962], ["O", 0.1494, 0.5939, 0.8525], ["Zr", 0.8237, 0.4799, 0.706], ["O", 0.4211, 0.128, 0.7323], ["O", 0.2244, 0.0201, 0.7981], ["O", 0.1625, 0.851, 0.6812], ["O", 0.1725, 0.8532, 0.9592], ["O", 0.183, 0.3277, 0.9624], ["Ti", 0.5471, 0.9504, 0.8903], ["O", 0.4495, 0.8925, 0.7388], ["Zr", 0.3282, 0.8438, 0.7047], ["Zr", 0.5312, 0.5708, 0.8263], ["Ti", 0.1739, 0.8375, 0.8063], ["O", 0.5957, 0.9145, 0.7881], ["O", 0.308, 0.3978, 0.8272], ["Ti", 0.8737, 0.2391, 0.8743], ["O", 0.4594, 0.4117, 0.785], ["O", 0.7355, 0.1433, 0.807], ["O", 0.4888, 0.0191, 0.6824], ["O", 0.6984, 0.8804, 0.6839], ["O", 0.2017, 0.214, 0.7783], ["O", 0.6614, 0.3613, 0.9608], ["O", 0.2265, 0.4652, 0.9093], ["Ti", 0.8421, 0.7273, 0.8203], ["Zr", 0.0389, 0.0042, 0.7773], ["O", 0.7173, 0.6485, 0.8545], ["Zr", 0.5199, 0.0429, 0.8117], ["Zr", 0.2921, 0.2007, 0.725], ["O", 0.3132, 0.1951, 0.682], ["O", 0.9534, 0.4107, 0.7337]]}, "definitions": "The barrier for holes is the channel's valence edge less the insulator's, and that for electrons is the insulator's conduction edge less the channel's. By our own rule, the glass's valence edge passes over one filled level for every 20 anions, which in oxides usually puts it 0.2 to 0.7 eV under the highest, and with nitrogen can put it further. Its conduction edge passes over up to as many empty levels that are spread over fewer than ten atoms.", "run_times": ["r²SCAN and HSE06 on the channel's crystal (4 atoms): 11 s on 16 vCPUs (Intel Xeon).", "melt, quench and vibrations of the glass with PET-MAD, 6 runs (105 atoms): 2,204 to 2,506 s each on 4 vCPUs (AMD EPYC).", "r²SCAN relaxation of the glass in the DFT code, 6 runs (105 atoms): 229 to 558 s each on 16 vCPUs (AMD EPYC).", "levels of the glass in the DFT code, once with HSE06 and twice with dielectric-dependent PBE0, 6 runs (105 atoms): 241 to 384 s each on 16 vCPUs (AMD EPYC).", "melt and quench of the insulator on the channel with PET-MAD, 10 runs (282 atoms): 758 to 1,678 s each on 16 vCPUs (AMD EPYC, Intel Xeon).", "r²SCAN relaxation of the stack in the DFT code, 10 runs (372 atoms): 337 to 527 s each on 16 vCPUs (AMD EPYC, Intel Xeon)."]}